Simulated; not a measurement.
{"formula": "Li5AgCl6", "space_group": "C2/m", "property": "spin–orbit splittings at the band edges", "method": {"name": "r²SCAN with spin–orbit coupling", "program": "dft", "known_error": "In our tests on 11 semiconductors with no atom heavier than tellurium, r²SCAN's split-off energies were typically 5% under the measured ones (in Carrier and Wei, arXiv:cond-mat/0403409), while its gaps are usually too narrow, and its spin splittings have had only one test against measurement (Sakano et al., arXiv:1205.3005)."}, "notes": ["The bands, and so the gap, were made self-consistent with spin–orbit coupling, with no atom moved.", "The crystal has an inversion, which with time reversal keeps every level twofold, so no band's spins are split.", "Coordinates of k are in the reciprocal axes of the conventional cell.", "The remaining notes are on the crystal's structure and ground state.", "r²SCAN puts Cu's and Ag's filled d levels too high, so such a compound's gap is typically 1 to 2 eV too narrow, and can close."], "structure": {"cell": {"a": 6.397, "b": 11.073, "c": 6.383, "beta": 109.64}, "sites": [["Li", "2a", 0, 0, 0], ["Li", "4g", 0, 0.3348, 0], ["Li", "4h", 0, 0.1684, 0.5], ["Ag", "2d", 0, 0.5, 0.5], ["Cl", "4i", 0.2393, 0, 0.7639], ["Cl", "8j", 0.2395, 0.1745, 0.2453]], "relaxed_in": "r²SCAN", "starting_structure": "a calculated one from the Alexandria database"}, "values": {"r²SCAN_gap_without_the_coupling_eV": 4.35, "r²SCAN_gap_with_the_coupling_eV": 4.33, "valence_top_at": "zone-boundary point k = (0, 1, 0)", "conduction_bottom_at": "Γ", "valence_spin_splitting_meV": 0, "valence_spin_splitting_coefficient_α_eV_Å": 0, "conduction_spin_splitting_meV": 0, "conduction_spin_splitting_coefficient_α_eV_Å": 0}, "ground_state": {"method": "r²SCAN", "program": "dft", "energy_above_hull_meV_per_atom": 15, "magnetic_order": "none"}, "notes_on_the_results": {"notes": ["Without the coupling, neither edge is a threefold level that lies clear of the other bands, so no split-off energy is given."]}, "run_times": {"this_property": ["r²SCAN+SOC single point with band energies (12 atoms, 36 k-points, with a search for the band edges over many further k-points): 17 s on 16 vCPUs (Intel Xeon)."]}}